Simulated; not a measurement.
{"property": "migration barrier, by several methods", "host": "BAs", "host_structure": "zinc-blende", "defect": "interstitial Br", "charge": 1, "unpaired_electrons": 0, "definition": "The highest point of the lowest path that was found on which the guest can travel without end in at least one direction, counted from the defect's lowest form (a form is a relaxed local minimum), at a fixed charge and spin. As for diffusion in equilibrium, the path needn't pass through that form, though a guest that starts there has to get out of it first. The guest may take a host atom's site while that atom stays beside it (within 3.3 Å for the lowest form, unless the path has a lower one, and about 4.7 Å on the way, or 0.3 Å more in the larger cell). It leaves out the energy to form the defect, and any trapping at others. That path is r²SCAN's, for travel in all three dimensions. A rough first look in r²SCAN tried the charges +1 and −1. This one was taken as the lowest of those over part of the gap. It needn't be the stable one at a given Fermi level.", "in_every_method": "The structures are r²SCAN's, in fixed supercells on the host's r²SCAN lattice, and the other methods' values are at those. A method shares the doubts of those that it builds on. There is no zero-point, thermal or spin–orbit term, and the two functionals have no added dispersion term. The values are for supercells with no spin polarisation, and a state with opposite moments on two parts of the defect can be lower. A charged cell has a uniform background, and no correction, which would nearly cancel in a barrier.", "check_against_measurements": "Only the two functionals were set against measurements of anything like this defect. The search can miss a lower form or path, which no later method would mend, and a measured barrier can include trapping or be along a harder direction.", "methods": [{"method": "r²SCAN", "program": "dft", "how": "Plane-wave PAW DFT, on the host's r²SCAN lattice, with the supercell fixed and all atoms free. Forms were relaxed from many starts and joined by climbing-image elastic bands, in r²SCAN at 420 eV, in 64 sites with 2×2×2 k-points. The search then went on from its low forms and hops in 216 sites with one mean-value k-point. In all it took 46 relaxations and 33 bands in r²SCAN. r²SCAN's barrier is from single points on the deciding structures, at 520 eV with 2×2×2 k-points. Those runs were made earlier, and aren't among the times below.", "known_error": "It missed 10 loosely measured barriers of interstitials, most in nitrides, by 0.43 eV on average (at worst 1.15 too low).", "barrier_eV": 1.16}, {"method": "HSE06", "program": "dft", "how": "r²SCAN's value, plus the change from r²SCAN to HSE06 in self-consistent single points, in 64 sites at 520 eV with 2×2×2 k-points.", "known_error": "With its own structures it did about as well as r²SCAN on those.", "barrier_eV": 1.23}, {"method": "RPA+ on r²SCAN's orbitals", "program": "dft", "how": "r²SCAN's value, plus the change from r²SCAN to exact exchange with random-phase correlation and a local short-range correction, evaluated once on r²SCAN's orbitals. That is for the whole cell of 64 sites at 500 eV, without the cores' correlation, at the one k-point (½, ½, 0).", "known_error": "It wasn't checked on this sort of defect, and was no nearer than r²SCAN to other guests' measured barriers. Another k-point moved its change by up to 0.24 eV in a test with a small gap, and by 0.03 or less in four others.", "barrier_eV": 1.15, "each_run_with_its_scf": ["11.2 minutes on 32 vCPUs, with 18 GiB", "25.1 minutes on 32 vCPUs, with 18 GiB"]}, {"method": "RPA+ on HSE06's orbitals", "program": "dft", "how": "HSE06's value, plus the change from HSE06 to exact exchange with random-phase correlation and a local short-range correction, evaluated once on HSE06's orbitals. That is for the whole cell of 64 sites at 500 eV, without the cores' correlation, at the one k-point (½, ½, 0).", "known_error": "It wasn't checked on this sort of defect, and was no nearer than r²SCAN to other guests' measured barriers. Other k-points moved its change by up to 0.05 eV in five hops in Si and Ge.", "barrier_eV": 1.17, "each_run_with_its_scf": ["15.8 minutes on 32 vCPUs, with 21 GiB", "18.7 minutes on 32 vCPUs, with 22 GiB"]}, {"method": "CCSD(T) embedded in RPA+", "program": "dft", "how": "The value in RPA+ on HSE06's orbitals, plus the change when coupled cluster with singles, doubles and perturbative triples replaces it for 42 electrons on and around 1 Br, 2 As and 4 B, in the same cell and at the same k-point. It keeps about 8 to 11 virtual natural orbitals for each occupied one, with an MP2 correction for more. The rest of the crystal stays in RPA+.", "known_error": "It wasn't checked on this sort of defect, and was no nearer than r²SCAN to other guests' measured barriers. A larger region or more virtual orbitals moved it by up to 0.03 eV in five simple closed-shell hops.", "doubts": ["Some of these results are doubtful; see the notes after them."], "barrier_eV": 1.11, "each_run_with_its_scf_and_rpa": ["36.9 minutes on 32 vCPUs, with 25 GiB", "28.4 minutes on 32 vCPUs, with 26 GiB"], "notes_on_the_results": {"doubts": ["The region's orbitals weren't clearly set apart from the rest in both structures, so the two regions may not be alike.", "The program warned of embedding_orbital_count_uncertain, as given below."]}}], "warnings_in_those_runs": {"correlation_precision": "With these settings, the correlated method runs partly below double precision.", "embedding_orbital_count_uncertain": "The ccsd_t region doesn't have a well-defined number of occupied orbitals, so its energy can jump between runs."}, "structures": {"about": "r²SCAN's places in the smaller cell, in Å, of the atoms near the change, at the minimum and then at the saddle, where like atoms are paired by nearness. The saddle needn't lie beside the minimum, so the arrows needn't show a single hop, and an atom's periodic image may be nearer to the guest than the place that is shown. A star marks CCSD(T)'s region.", "unit_cell_ang": [[4.784, 0.0, 0.0], [0.0, 4.784, 0.0], [0.0, 0.0, 4.784]], "supercell_ang": [[0.0, 0.0, 9.568], [9.568, 0.0, 0.0], [0.0, 9.568, 0.0]], "atoms": ["Br* 0.00 0.00 0.00 → 0.15 0.44 0.09", "As* 0.46 1.06 1.85 → 0.05 0.55 2.25", "B* -1.53 -1.05 -0.34 → -1.40 -0.91 -0.32", "B* -1.19 1.87 2.57 → -1.29 1.91 2.69", "B* 1.36 -0.61 2.61 → 1.41 -0.79 2.71", "B* 1.46 1.97 0.10 → 1.52 2.02 -0.31", "As* -0.01 -2.11 -1.38 → 0.04 -1.98 -1.30", "As 0.08 3.03 3.72 → 0.04 3.03 3.72", "B 1.26 -0.68 -2.39 → 1.27 -0.66 -2.40", "As 2.51 0.58 -1.16 → 2.59 0.57 -1.29", "As -2.50 0.49 -1.27 → -2.45 0.54 -1.27", "As 2.56 0.57 3.74 → 2.55 0.54 3.73", "As -2.33 0.55 3.64 → -2.42 0.58 3.72", "As 0.06 -1.82 3.65 → 0.08 -1.93 3.73", "As 0.08 2.96 -1.12 → 0.07 3.06 -1.26", "As 2.60 3.09 1.28 → 2.44 2.93 1.26", "B -1.14 1.71 -2.32 → -1.14 1.76 -2.38", "B -1.14 -0.65 4.83 → -1.15 -0.65 4.85", "B 1.28 1.76 4.87 → 1.27 1.76 4.85", "As 2.41 -1.79 1.23 → 2.42 -1.81 1.24", "B 1.22 -3.05 0.02 → 1.23 -3.03 0.04", "B 1.29 4.19 2.45 → 1.23 4.14 2.44"]}, "run_times": ["r²SCAN single point, in the DFT code, 2 runs (65 atoms): 16 to 18 s each on 16 vCPUs (AMD EPYC).", "HSE06 single point, in the DFT code, 2 runs (65 atoms): 60 to 75 s each on 16 vCPUs (AMD EPYC).", "RPA+ single point on r²SCAN's orbitals, in the DFT code, 2 runs (65 atoms): 674 to 1,510 s each on 32 vCPUs (AMD EPYC).", "RPA+ single point on HSE06's orbitals, in the DFT code, 2 runs (65 atoms): 949 to 1,123 s each on 32 vCPUs (AMD EPYC).", "CCSD(T) within RPA+ single point on HSE06's orbitals, in the DFT code, 2 runs (65 atoms): 1,706 to 2,214 s each on 32 vCPUs (AMD EPYC)."]}